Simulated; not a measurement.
{"formula": "K2CuCl4·2H2O", "space_group": "P4_2/mnm", "property": "infrared spectrum", "method": {"name": "r²SCAN, from the harmonic vibrations at Γ and the Born charges, with those charges from Berry phases, and with the electronic permittivity in HSE06", "program": "dft", "known_error": "In our tests of r²SCAN on 200 measured infrared and Raman lines of 41 crystals, half of the frequencies were within 1.6% and nine in ten within 7%, soft ones worst, but no intensity was compared with a measurement; none of those tests was on a magnet."}, "notes": ["In our tests HSE06's electronic permittivity was 5% below the measured one in MnO, and 7 to 25% below PBEsol+U's in four oxides.", "By symmetry, the optical modes are 5A1g + 4B1g + 6B2g + 9Eg, seen in Raman spectra alone; 6A2u + 12Eu, seen in infrared spectra alone; and 2A1u + 3A2g + 6B1u + B2u, seen in neither.", "Only a few kinds of bond are examined in naming a mode's motion, so it may also stretch others.", "The lines are at their harmonic, transverse frequencies, and a negative one is imaginary. Stability away from Γ wasn't calculated. Intensities are areas, averaged over directions and for a mole of the formula as it's written. A relative one has the largest as 100, and is null where symmetry forbids the line. Brackets give the direction of the field that is absorbed. Only the main shares of the kinetic energy are given.", "Harmonic stretches of bonds to H lie several per cent above the real ones.", "The remaining notes are on the crystal's structure and ground state.", "r²SCAN can choose the wrong magnetic order, or give one to a crystal that really has none."], "caution": "Some of these results are doubtful; see the notes after them.", "structure": {"cell": {"a": 7.433, "c": 7.878}, "sites": [["K", "4d", 0, 0.5, 0.25], ["Cu", "2a", 0, 0, 0], ["O", "4e", 0, 0, 0.2471], ["H", "8j", 0.0757, 0.0757, 0.3201], ["Cl", "4f", 0.2164, 0.2164, 0], ["Cl", "4g", 0.2769, 0.7231, 0]], "relaxed_in": "r²SCAN", "starting_structure": "a measured one from the Crystallography Open Database"}, "values": {"infrared_active_lines": 18, "strongest_line_cm-1": null, "as_calculated_for_the_unstable_structure": {"strongest_line_cm-1": 3415, "its_intensity_km_per_mol": 4122, "total_intensity_km_per_mol": 9849, "highest_polar_longitudinal_frequency_cm-1": 3441, "lines": [{"frequency_cm-1": -49, "symmetry": "Eu (⊥ c)", "relative_intensity": 3, "raman_active": false, "kinetic_energy": "O 50%, K 27%, Cl 20%"}, {"frequency_cm-1": -42, "symmetry": "Eg", "relative_intensity": null, "raman_active": true, "kinetic_energy": "O 71%, K 17%", "motion": "shifts H₂O groups"}, {"frequency_cm-1": 67, "symmetry": "B1u", "relative_intensity": null, "raman_active": false, "kinetic_energy": "Cl 55%, Cu 30%"}, {"frequency_cm-1": 67, "symmetry": "Eu (⊥ c)", "relative_intensity": 0, "raman_active": false, "kinetic_energy": "Cu 58%"}, {"frequency_cm-1": 75, "symmetry": "B1g", "relative_intensity": null, "raman_active": true, "kinetic_energy": "Cl 100%"}, {"frequency_cm-1": 75, "symmetry": "A2g", "relative_intensity": null, "raman_active": false, "kinetic_energy": "Cl 100%"}, {"frequency_cm-1": 76, "symmetry": "Eg", "relative_intensity": null, "raman_active": true, "kinetic_energy": "K 97%"}, {"frequency_cm-1": 81, "symmetry": "A1u", "relative_intensity": null, "raman_active": false, "kinetic_energy": "K 100%"}, {"frequency_cm-1": 82, "symmetry": "Eg", "relative_intensity": null, "raman_active": true, "kinetic_energy": "K 73%, O 20%"}, {"frequency_cm-1": 90, "symmetry": "Eu (⊥ c)", "relative_intensity": 0, "raman_active": false, "kinetic_energy": "K 43%, Cl 29%, Cu 23%"}, {"frequency_cm-1": 91, "symmetry": "A2u (∥ c)", "relative_intensity": 1, "raman_active": false, "kinetic_energy": "K 73%"}, {"frequency_cm-1": 103, "symmetry": "Eu (⊥ c)", "relative_intensity": 0, "raman_active": false, "kinetic_energy": "Cl 69%, O 19%"}, {"frequency_cm-1": 108, "symmetry": "B1g", "relative_intensity": null, "raman_active": true, "kinetic_energy": "K 76%, Cl 24%"}, {"frequency_cm-1": 109, "symmetry": "Eg", "relative_intensity": null, "raman_active": true, "kinetic_energy": "Cl 77%"}, {"frequency_cm-1": 113, "symmetry": "Eu (⊥ c)", "relative_intensity": 2, "raman_active": false, "kinetic_energy": "K 60%, Cl 20%, Cu 17%"}, {"frequency_cm-1": 127, "symmetry": "Eu (⊥ c)", "relative_intensity": 5, "raman_active": false, "kinetic_energy": "Cl 68%, K 19%"}, {"frequency_cm-1": 128, "symmetry": "Eg", "relative_intensity": null, "raman_active": true, "kinetic_energy": "Cl 86%"}, {"frequency_cm-1": 134, "symmetry": "B2g", "relative_intensity": null, "raman_active": true, "kinetic_energy": "K 79%, Cl 21%"}, {"frequency_cm-1": 137, "symmetry": "A1g", "relative_intensity": null, "raman_active": true, "kinetic_energy": "Cl 97%"}, {"frequency_cm-1": 144, "symmetry": "A2g", "relative_intensity": null, "raman_active": false, "kinetic_energy": "Cl 99%"}, {"frequency_cm-1": 144, "symmetry": "B1g", "relative_intensity": null, "raman_active": true, "kinetic_energy": "Cl 76%, K 24%"}, {"frequency_cm-1": 145, "symmetry": "A2u (∥ c)", "relative_intensity": 1, "raman_active": false, "kinetic_energy": "Cl 94%"}, {"frequency_cm-1": 148, "symmetry": "B2g", "relative_intensity": null, "raman_active": true, "kinetic_energy": "Cl 77%, K 21%"}, {"frequency_cm-1": 150, "symmetry": "B1u", "relative_intensity": null, "raman_active": false, "kinetic_energy": "Cl 63%, Cu 31%"}, {"frequency_cm-1": 165, "symmetry": "Eu (⊥ c)", "relative_intensity": 0, "raman_active": false, "kinetic_energy": "Cl 70%"}, {"frequency_cm-1": 168, "symmetry": "B1u", "relative_intensity": null, "raman_active": false, "kinetic_energy": "Cl 82%"}, {"frequency_cm-1": 169, "symmetry": "A2u (∥ c)", "relative_intensity": 3, "raman_active": false, "kinetic_energy": "Cl 54%, Cu 34%"}, {"frequency_cm-1": 225, "symmetry": "A1g", "relative_intensity": null, "raman_active": true, "kinetic_energy": "Cl 94%"}, {"frequency_cm-1": 245, "symmetry": "B2g", "relative_intensity": null, "raman_active": true, "kinetic_energy": "Cl 99%"}, {"frequency_cm-1": 249, "symmetry": "Eg", "relative_intensity": null, "raman_active": true, "kinetic_energy": "O 70%, Cl 17%", "motion": "shifts H₂O groups"}, {"frequency_cm-1": 278, "symmetry": "Eu (⊥ c)", "relative_intensity": 0, "raman_active": false, "kinetic_energy": "O 64%", "motion": "shifts H₂O groups"}, {"frequency_cm-1": 308, "symmetry": "Eu (⊥ c)", "relative_intensity": 4, "raman_active": false, "kinetic_energy": "Cl 54%, Cu 40%"}, {"frequency_cm-1": 405, "symmetry": "B2g", "relative_intensity": null, "raman_active": true, "kinetic_energy": "O 85%", "motion": "shifts H₂O groups"}, {"frequency_cm-1": 414, "symmetry": "A1g", "relative_intensity": null, "raman_active": true, "kinetic_energy": "O 81%", "motion": "shifts H₂O groups"}, {"frequency_cm-1": 472, "symmetry": "B1u", "relative_intensity": null, "raman_active": false, "kinetic_energy": "O 64%, Cu 27%", "motion": "shifts H₂O groups"}, {"frequency_cm-1": 473, "symmetry": "A2u (∥ c)", "relative_intensity": 0, "raman_active": false, "kinetic_energy": "O 63%, Cu 27%", "motion": "shifts H₂O groups"}, {"frequency_cm-1": 512, "symmetry": "Eg", "relative_intensity": null, "raman_active": true, "kinetic_energy": "H 99%", "motion": "turns H₂O groups"}, {"frequency_cm-1": 555, "symmetry": "Eu (⊥ c)", "relative_intensity": 15, "raman_active": false, "kinetic_energy": "H 97%", "motion": "turns H₂O groups"}, {"frequency_cm-1": 619, "symmetry": "A1u", "relative_intensity": null, "raman_active": false, "kinetic_energy": "H 100%", "motion": "turns H₂O groups"}, {"frequency_cm-1": 631, "symmetry": "B1g", "relative_intensity": null, "raman_active": true, "kinetic_energy": "H 100%", "motion": "turns H₂O groups"}, {"frequency_cm-1": 632, "symmetry": "A2g", "relative_intensity": null, "raman_active": false, "kinetic_energy": "H 99%", "motion": "turns H₂O groups"}, {"frequency_cm-1": 632, "symmetry": "B2u", "relative_intensity": null, "raman_active": false, "kinetic_energy": "H 100%", "motion": "turns H₂O groups"}, {"frequency_cm-1": 700, "symmetry": "Eg", "relative_intensity": null, "raman_active": true, "kinetic_energy": "H 94%", "motion": "turns H₂O groups"}, {"frequency_cm-1": 742, "symmetry": "Eu (⊥ c)", "relative_intensity": 0, "raman_active": false, "kinetic_energy": "H 92%", "motion": "turns H₂O groups"}, {"frequency_cm-1": 1602, "symmetry": "A2u (∥ c)", "relative_intensity": 5, "raman_active": false, "kinetic_energy": "H 92%", "motion": "bends H₂O groups"}, {"frequency_cm-1": 1603, "symmetry": "B1u", "relative_intensity": null, "raman_active": false, "kinetic_energy": "H 92%", "motion": "bends H₂O groups"}, {"frequency_cm-1": 1637, "symmetry": "A1g", "relative_intensity": null, "raman_active": true, "kinetic_energy": "H 92%", "motion": "bends H₂O groups"}, {"frequency_cm-1": 1639, "symmetry": "B2g", "relative_intensity": null, "raman_active": true, "kinetic_energy": "H 92%", "motion": "bends H₂O groups"}, {"frequency_cm-1": 3327, "symmetry": "A2u (∥ c)", "relative_intensity": 96, "raman_active": false, "kinetic_energy": "H 96%", "motion": "stretches O–H symmetrically"}, {"frequency_cm-1": 3333, "symmetry": "B1u", "relative_intensity": null, "raman_active": false, "kinetic_energy": "H 96%", "motion": "stretches O–H symmetrically"}, {"frequency_cm-1": 3357, "symmetry": "Eg", "relative_intensity": null, "raman_active": true, "kinetic_energy": "H 91%", "motion": "stretches O–H antisymmetrically"}, {"frequency_cm-1": 3357, "symmetry": "A1g", "relative_intensity": null, "raman_active": true, "kinetic_energy": "H 96%", "motion": "stretches O–H symmetrically"}, {"frequency_cm-1": 3390, "symmetry": "B2g", "relative_intensity": null, "raman_active": true, "kinetic_energy": "H 96%", "motion": "stretches O–H symmetrically"}, {"frequency_cm-1": 3415, "symmetry": "Eu (⊥ c)", "relative_intensity": 100, "raman_active": false, "kinetic_energy": "H 92%", "motion": "stretches O–H antisymmetrically"}]}}, "ground_state": {"method": "r²SCAN", "program": "dft", "energy_above_hull_meV_per_atom": 3, "magnetic_order": "ferromagnetic"}, "notes_on_the_results": {"notes": ["The second strongest line, at 3327 cm⁻¹, is 96% as strong as the strongest, so a small error could make them change places. No line or strength counts as a value, since the structure is unstable.", "The Born charges, as means over directions and each element's atoms, are 1.21 for K, 1.75 for Cu, −1.20 for O, 0.66 for H and −1.10 for Cl. A line's dipole needn't follow from the mean Born charges, since their principal values run from −1.58 to −0.86 for O, from 0.17 to 1.41 for H and from −1.45 to −0.74 for Cl.", "An imaginary frequency means that in r²SCAN the crystal would distort along that vibration. Moving the atoms along the vibration at 49i cm⁻¹ would lower the space group to Amm2 or Pmn2_1, or further, depending on how its components are combined.", "The remaining notes are on the crystal's structure and ground state.", "Without a U, the gap in r²SCAN of a compound with moments on an open d shell can be several times too narrow."]}, "run_times": {"this_property": ["r²SCAN finite-difference Γ-point phonons with their ground state (26 atoms, 36 k-points, spin-polarised): 3.9 min on 16 vCPUs (Intel Xeon).", "r²SCAN single point with Berry-phase polarisation, 18 runs (26 atoms, 4×4×4 k-mesh, spin-polarised): 11 to 32 s each on 16 vCPUs (AMD EPYC), summing to 7.0 min.", "HSE06 single point (26 atoms, 3×3×3 k-mesh, spin-polarised): 41 s on 16 vCPUs (AMD EPYC).", "HSE06 DFPT permittivity and Born charges with their ground state (26 atoms, 3×3×3 k-mesh, further k-points of its own for the field's response, spin-polarised): 3.5 min on 32 vCPUs (AMD EPYC).", "Together these used 4.9 vCPU-hours."]}}